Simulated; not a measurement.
{"formula": "K2PuTa2O7", "space_group": "I4/mmm", "property": "relaxed structure and formation energy", "method": {"name": "r²SCAN+U (U = 1 eV on Pu)", "program": "dft", "known_error": "On 18 oxides and halides of Np and Pu in our tests, each left out of the fit of its elements' energies, it missed measured formation enthalpies by 0.04 eV per atom on average, but, partly against estimated enthalpies, it put some halides 0.05 to 0.27 too low."}, "notes": ["A learned potential took the relaxation's first steps, and DFT finished it. No distortion of lower symmetry was looked for, except any that an order of spins or orbitals brings, so the crystal may be unstable against one.", "The values with spin–orbit coupling rest on a further run, with no atom moved and the spins started along c. All the others leave it out.", "The hull is built from a list of measured and predicted phases of these elements, in the same method. Most of those were relaxed by a learned potential and then loosely by DFT, which in a few left the potential's cell as it was.", "The energies of the metals with a U, and of O₂, F₂ and Cl₂, each have a shift that is fitted to measured formation enthalpies.", "The density takes Pu's mass number as 244.", "The states at the Fermi level are averaged over about 0.1 eV.", "A label such as O1 counts that element's sites, in the structure's order.", "The formation energy is relative to bcc K, Pu's fitted energy, bcc Ta and O₂'s fitted energy.", "Our list of phases has no other structure of this formula, so none was compared.", "The moments on plutonium are the spins alone, without the orbital moment, which opposes the spin and is usually as large or larger. The real moments on plutonium, and their order, may be quite different, or they may vanish. With five 5f electrons plutonium's real moment is about 1 μB at most, and with six it is zero, so a larger spin here doesn't mean a larger real moment.", "Plutonium has no stable isotope, so this crystal is radioactive.", "The formation energy isn't corrected for spin–orbit coupling.", "r²SCAN+U can choose the wrong magnetic order, or give one to a crystal that really has none."], "caution": "Some of these results are doubtful; see the notes after them.", "values": {"formation_energy_eV_per_atom": -3.008, "energy_above_hull_meV_per_atom": 34, "band_gap_eV": 0.0, "states_at_fermi_level_per_eV_per_atom": 0.3, "unenhanced_sommerfeld_coefficient_mJ_per_K2_per_mol_of_atoms": 0.7, "density_g_per_cm3": 7.66, "volume_Å3_per_atom": 14.38, "magnetic_order": "antiferromagnetic", "kind_of_order_is_decided_in_this_method": true, "net_moment_μB_per_formula_unit": 0.0, "band_gap_with_spin_orbit_eV": 0.0, "states_at_fermi_level_with_spin_orbit_per_eV_per_atom": 0.3, "dimensions_of_bonding": 3, "is_polar": false, "nearest_neighbours_Å": {"Ta–O": 1.85, "Pu–O": 2.71, "K–O": 2.72}, "neighbours": {"K": "9 O (1 at 2.72, 4 at 2.83 and 4 at 3.08 Å)", "Pu": "12 O (8 at 2.71 and 4 at 2.82 Å) [PuO₁₂ cuboctahedron]", "Ta": "6 O (1 at 1.85, 4 at 2.01 and 1 at 2.09 Å) [TaO₆ octahedron, uneven bonds, angles 83 to 97°]", "O1": "2 Ta at 2.09 Å (180° apart) and 4 Pu at 2.82 Å", "O2": "1 Ta at 1.85 Å and 5 K (1 at 2.72 and 4 at 2.83 Å)", "O3": "2 Ta at 2.01 Å (165° apart), 2 Pu at 2.71 Å and 2 K at 3.08 Å"}, "shortest_distances_of_other_pairs_Å": {"K–Ta": 3.51, "Pu–Ta": 3.51, "K–K": 3.76, "Pu–Pu": 3.99, "Ta–Ta": 3.99}, "lowest_mixture_of_other_formulas": [{"formula": "KTaO3", "space_group": "Pm-3m", "share_of_atoms": 0.5, "formation_energy_eV_per_atom": -3.017, "structure_is_from": "the Materials Project"}, {"formula": "Pu3TaO7", "space_group": "Cmcm", "share_of_atoms": 0.306, "formation_energy_eV_per_atom": -3.544, "structure_is_from": "Alexandria"}, {"formula": "K3TaO4", "space_group": "P-1", "share_of_atoms": 0.178, "formation_energy_eV_per_atom": -2.533, "structure_is_by_analogy": true}, {"formula": "Ta", "space_group": "P-42_1m", "share_of_atoms": 0.017, "formation_energy_eV_per_atom": -0.01, "lies_below_the_elements_reference": true, "structure_is_from": "the Materials Project"}], "energy_above_that_mixture_meV_per_atom": 34}, "structure": {"cell": {"a": 3.99, "c": 21.678}, "sites": [["K", "4e", 0, 0, 0.1927], ["Pu", "2a", 0, 0, 0], ["Ta", "4e", 0, 0, 0.4035], ["O", "2b", 0, 0, 0.5], ["O", "4e", 0, 0, 0.3181], ["O", "8g", 0, 0.5, 0.0844]], "relaxed_in": "r²SCAN+U (U = 1 eV on Pu)", "before_relaxation": {"source": "a calculated one from the Alexandria database", "space_group": "I4/mmm", "cell": {"a": 4.019, "c": 21.963}, "sites": [["K", "4e", 0, 0, 0.1932], ["Pu", "2a", 0, 0, 0], ["Ta", "4e", 0, 0, 0.4046], ["O", "2b", 0, 0, 0.5], ["O", "4e", 0, 0, 0.3191], ["O", "8g", 0, 0.5, 0.0836]]}}, "notes_on_the_results": {"notes": ["Through its 12 O, Pu shares faces with 4 Pu and 8 Ta, and corners with 4 Pu. Through its 6 O, Ta shares faces with 4 Pu, and corners with 5 Ta (Ta–O–Ta 165 to 180°). That count leaves out K.", "Occupations of the f shells' natural orbitals, out of 1 for each spin, with U = 1 eV on Pu: Pu, majority 1.00, 0.99 × 3, 0.98, 0.49, 0.04 and minority 0.03, 0.02 × 2, 0.01 × 4. These 5f orbitals are found without spin–orbit coupling, which would mix them, so the real states are combinations of them.", "The electrons with a U may settle in several states, and this is the lowest that a search found in this cell. The orbitals with a U have less symmetry than the starting structure, and the atoms were free to follow.", "The crystal comes out as a metal with its U, which suits insulators: a U favours moments, and an order of charges or orbitals that would open a gap can be missed."]}, "run_times": {"relaxation_and_ground_state": ["The learned potential PET-OMat, first guess at the structure, which DFT may not use (12 atoms): 7 s on 4 vCPUs (AMD EPYC).", "r²SCAN+U single point, 9 runs (spin-polarised): from 20 s (12 atoms, 64 k-points) to 2.4 min (24 atoms, 24 k-points, light settings) on 4 vCPUs (Intel Xeon), summing to 7.8 min.", "r²SCAN+U single point, 4 runs (24 atoms, spin-polarised, light settings): from 18 s to 65 s (both of those: 72 k-points) on 16 vCPUs (Intel Xeon), summing to 2.1 min.", "r²SCAN+U search for the lowest filling of the orbitals, 2 runs (spin-polarised, light settings): 66 s (12 atoms, 25 k-points) and 84 s (24 atoms, 10 k-points) on 4 vCPUs (Intel Xeon).", "r²SCAN+U relaxation, 5 runs (spin-polarised): from 85 s (12 atoms, 240 k-points, 6 steps) to 11 min (24 atoms, 400 k-points, 3 steps) on 16 vCPUs (Intel Xeon), summing to 18 min.", "r²SCAN+U single point with band energies (24 atoms, 400 k-points, bands at 184 k-points, spin-polarised): 3.9 min on 16 vCPUs (Intel Xeon).", "r²SCAN+U single point with density of states (24 atoms, 60 k-points, 480-point k-mesh for the density of states, spin-polarised): 76 s on 16 vCPUs (Intel Xeon).", "r²SCAN+U+SOC single point with density of states (24 atoms, 60 k-points, 480-point k-mesh for the density of states): 15 min on 16 vCPUs (Intel Xeon).", "Together these used 12 vCPU-hours."]}}